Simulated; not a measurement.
{"formula": "K3PuP2S8", "space_group": "P2_1/c", "property": "band gap", "method": {"name": "HSE06, without phonons or spin–orbit coupling", "program": "dft", "known_error": "We have no test on such magnets, and in our tests on four magnetic dioxides of actinides HSE06 missed the measured gap by 0.3 eV on average."}, "notes": ["Spin–orbit coupling, which is left out, splits a partly filled f shell, and may change this gap markedly.", "Coordinates of k are in the reciprocal axes of the conventional cell.", "The remaining notes are on the crystal's structure and ground state.", "A partly filled 5f shell has several states in r²SCAN, and a calculation can end in one that is up to 0.1 eV per atom above the lowest, with another gap and another ranking of the magnetic orders.", "r²SCAN puts the filled 5f levels of plutonium too high and the empty ones too low, so the real gap may be much wider than r²SCAN's.", "r²SCAN+rVV10 can choose the wrong magnetic order, or give one to a crystal that really has none."], "caution": "The crystal's structure or ground state is in some doubt; see the notes after the results.", "values": {"band_gap_eV": 2.79, "gap_type": "direct", "valence_top_at": "zone-boundary point k = (0.5, 0, 0.5)", "conduction_bottom_at": "zone-boundary point k = (0.5, 0, 0.5)", "least_direct_gap_eV": 2.79, "band_gap_with_spin_orbit_eV": null}, "structure": {"cell": {"a": 8.9, "b": 17.02, "c": 9.368, "beta": 88.41}, "sites": [["K", "4e", 0.1066, 0.2084, 0.1363], ["K", "4e", 0.2296, 0.0251, 0.5186], ["K", "4e", 0.3925, 0.7023, 0.8627], ["Pu", "4e", 0.278, 0.5101, 0.4665], ["P", "4e", 0.0267, 0.6005, 0.723], ["P", "4e", 0.4905, 0.1058, 0.2468], ["S", "4e", 0.0387, 0.0192, 0.182], ["S", "4e", 0.0681, 0.6286, 0.9264], ["S", "4e", 0.1721, 0.6562, 0.5853], ["S", "4e", 0.1899, 0.1304, 0.8223], ["S", "4e", 0.2865, 0.6208, 0.2238], ["S", "4e", 0.3645, 0.174, 0.3764], ["S", "4e", 0.4533, 0.5144, 0.7469], ["S", "4e", 0.454, 0.1296, 0.0356]], "relaxed_in": "r²SCAN+rVV10", "starting_structure": "a measured one from the Crystallography Open Database"}, "ground_state": {"method": "r²SCAN+rVV10", "program": "dft", "energy_above_hull_meV_per_atom": 0, "band_gap_eV": 0.85, "band_gap_with_spin_orbit_eV": 0.71, "magnetic_order": "antiferromagnetic", "kind_of_order_is_decided_in_this_method": false}, "notes_on_the_results": {"notes": ["The conduction bands are as low at the zone-boundary point k = (0.5, 0, 0), to within 0.01 eV.", "HSE06 with spin–orbit coupling isn't set up here for magnets. The change that the coupling makes in r²SCAN+rVV10 would leave a gap of 2.65 eV, but what it does to this partly filled shell there needn't hold in HSE06.", "The remaining notes are on the crystal's structure and ground state.", "The ground state's moments on plutonium are the spins alone, without the orbital moments that spin–orbit coupling brings. The real moments on plutonium, and their order, may be quite different, or they may vanish.", "The magnetic order is undecided, since the lowest states are too close to rank with confidence.", "The ground state's band edges weren't searched for again with spin–orbit coupling, so its gap with that may be too wide."]}, "run_times": {"this_property": ["HSE06 single point with band energies, 2 runs (56 atoms, 4 k-points, bands at 6 k-points, spin-polarised): 98 min to 2.7 h each on 32 vCPUs (Intel Xeon).", "PBEsol+U single point, 2 runs (56 atoms, 4 k-points, spin-polarised): 22 to 71 s each on 16 vCPUs.", "PBEsol+U search for the lowest filling of the orbitals (56 atoms, 4 k-points, spin-polarised, light settings): 3.4 min on 16 vCPUs (Intel Xeon).", "Together these used 139 vCPU-hours."]}}